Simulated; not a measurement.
{"title": "HF breaking the Si–O back bond of (*O)₂Si(CH₃)₂, on amorphous SiO₂ with 4.1 Si–CH₃ per nm², at site 2", "sort": "cleavage of a back bond", "process": "chemical etching, by neutral molecules or atoms in a vacuum, with no ions, light or solvent", "equation": "(*O)₂Si(CH₃)₂ + HF(g) → (*O)SiF(CH₃)₂ + *OH", "notation": "A star marks an atom that is bound to the rest of the solid, a dot a dangling bond, and (g) one molecule or atom in the gas.", "surface": "amorphous SiO₂ with 4.1 Si–CH₃ per nm². The values are those of this slab's site 2 alone, and a glass's other sites can differ widely, even with the same formula.", "molecules": ["HF, hydrogen fluoride"], "series": [{"series": "A molecule breaks one of a surface atom's bonds (the proton's relay: none; the surface: amorphous SiO₂ with 4.1 Si–CH₃ per nm²; the site: 2; the bond: to *O (a back bond); the atom's end groups: (CH₃)₂; the atom's bonds to the solid: 2)", "what_changes": "the etchant", "here": "HF"}, {"series": "A molecule breaks one of a surface atom's bonds (the etchant: HF; the surface: amorphous SiO₂ with 4.1 Si–CH₃ per nm²; the site: 2; the bond: to *O (a back bond); the atom's end groups: (CH₃)₂; the atom's bonds to the solid: 2)", "what_changes": "the proton's relay", "here": "none"}], "method": {"slab": "The slab was cut from a glass that the learned potential PET-MAD-S 1.6 quenched from the melt, and that r²SCAN+rVV10 relaxed to zero stress. Its lower part is held, and the cut bonds there are capped with H or OH. That potential chose which silanols to condense, and annealed the top, and r²SCAN+rVV10 then chose among several forms. CH₃ took the place of every silanol's OH, and one Si bears two. For this record DFT relaxed all but the 34 held atoms of the slab's 113 (Si₂₉C₆H₂₄O₅₄), in a periodic cell of 12.05 by 12.04 Å at 91° (1.45 nm²) that is 25 Å high. The cell's sides and the held atoms' places were set beforehand, with our DFT code, another plane-wave PAW code.", "dft": "Plane-wave PAW DFT in VASP 6.6.1, with a cutoff of 500 eV, the Γ point alone, Gaussian smearing of 0.01 eV and a dipole correction. Each gas is one molecule in a box, at the same cutoff. The PAW datasets are VASP's C_GW_new, F_GW_new, H_GW, O_GW_new and Si, whose projectors are applied in real space on slabs. Structures were converged on r²SCAN+rVV10's own forces, to 0.03 eV/Å unless a doubt says otherwise, by our optimiser, in which a learned potential only chooses the next point. Each energy is then a single point from a fresh start, with its total moment held at a whole number. Where a closed shell on a slab had orbitals that polarise easily, or a narrow gap, a start with opposed moments was tried too, and a triplet if that won, if the gap was narrow or, in r²SCAN+rVV10, if one atom had filled and empty levels close together. A molecule with a small gap was tried at other total moments. Other methods began from r²SCAN+rVV10's moments, and on a slab kept an open shell's total. The lowest state is given, and that search can miss a lower one. The values in HSE06-D3(BJ), rev-vdW-DF2 and RPBE are such single points on r²SCAN+rVV10's structures, and not those methods' own minima or saddles. RPBE has no dispersion term, so can put a state that dispersion binds, as it does a large adsorbed molecule, far too high. Short launches in RPBE start each run, seed its spins, and print the charges of r²SCAN+rVV10's orbitals, which they then hold still. Their energies and forces, of which VASP can warn, aren't used. HSE06's exact exchange is on VASP's coarser grid (PRECFOCK = Fast), which by an estimate puts about 1% of such cases off by 0.02 to 0.05 eV, or over 10% of a small value.", "search": "Paths were searched with the potential PET-MAD (PET-MAD-S 1.6, learned from r²SCAN without spin), with D3(BJ) added. From 2 choices of reacting atoms it relaxed 112 poses with the bonds half made, tried to climb from 16 of them to saddles, and drove the bonds from 10 other starts, and found 19 paths, repeats included. 5 of the lowest paths were then tried in DFT. The record gives one that runs downhill from the gas if there is one, and otherwise the lowest, preferring those without side reactions. Each saddle has a negative curvature in DFT, and was followed down on both sides. A lower path, or another reaction altogether, may exist. Any barrier between the gas and the path's start wasn't searched for in DFT. Beside those counts, a second search from 32 new starts, with another learned potential, offered DFT two further paths. The path that is given came from it. The lowest product was also sought by a second search, from new starts.", "clusters": "A value “on a cluster” is the slab's in HSE06-D3(BJ), plus the named method's less HSE06-D3(BJ)'s on C2H11FO2Si2, which is cut from each structure around the reacting atoms, with H on its 4 cut bonds. A gas is its own cluster. Those runs are PySCF's, all-electron and scalar-relativistic (X2C), with density fitting and no counterpoise correction. The functionals are in x2c-TZVPPall with added diffuse functions, and the VV10 and rVV10 terms are evaluated on densities that were converged without them. CCSD(T) is on restricted Hartree–Fock orbitals in x2c-TZVPPall, with a frozen core, and without the empty natural orbitals that MP2 and HSE06 hardly fill. MP2 adds those orbitals and the step to x2c-QZVPPall with diffuse functions, without extrapolating. Whatever the cluster leaves out, such as most of a molecule's binding by dispersion, stays the hybrid's. As a test of the cut, the change from r²SCAN+rVV10 to HSE06-D3(BJ) in the barrier differs by 0.04 eV between cluster and slab, or 3% of that value. In six steps of deposition, ωB97M-V's values on a cluster lay a mean 0.07 eV (6%) from its values on the whole slab in our DFT code, mostly binding more, and 0.19 eV (25%) for one adsorption.", "zero_point_terms": "They are harmonic, from the vibrations of 14 atoms at and around the reacting bonds, with all the others held. DFT's are from central differences of 0.03 Å, which soften the turning of an X–H, so that a free H₂'s or HF's reads up to about 200i cm⁻¹. "}, "known_errors": ["Where 17 saddles from the same search were set against experiments, mostly for small molecules on silicon and metals, r²SCAN+rVV10's energy from the gas was off by 0.38 eV on average (70% of their mean size), and too low in 16. Against seven measured activation energies of eliminations from silanes, halodisilanes and germanes in the gas, r²SCAN+rVV10 with zero-point terms was off by 0.18 eV on average (8%), and missed our mark on the changes between like reactions (0.28 eV off, or about 100% of their mean size). On those molecules ωB97M-V (7%) and CCSD(T) (5%) met our marks. The highest step of one atom's removal didn't predict the measured activation energies of eight whole etches of Si and SiO₂, and missed our mark. Three of those, all by halogens or their atoms, had a stage for which no path to a stable product was found, and the other five were off by 0.8 eV on average (about 80%). These checks, and any counts of repeated searches, are from calculations in our DFT code, another code. The quickest 26 of 28 steps that were searched afresh in both codes had the same sort of outcome, though in one a search found only a part of the path. Their r²SCAN+rVV10 barriers and other energies differed by a mean 0.018 eV (under 2%), and by at most 0.05 eV but for two reaction energies (0.13 and 0.28 eV), whose searches probably found different products. The other 2 weren't compared.", "In a random 44 steps with a whole barrier, a harder search from another seed moved that by a mean 0.04 eV (3%), and lowered no highest saddle by over 0.05 eV, but in two it found only a barrier 0.3 or 0.5 eV (5 or 48%) higher. Of eight with a partial or stray path, it lowered one by 1.05 eV (75% of those barriers' mean). Of 11 with no barrier, it gave a saddle in one. ", "Energies are electronic ones, extrapolated to no smearing, with no zero-point, thermal or entropy terms and no spin–orbit coupling. They hold for this slab and coverage, and the slab's size wasn't varied for this case."], "doubts": ["This is one patch of 1.5 nm² of one glass, whose sites differ from each other and from other patches'. It has strained small rings, and hollows about 5 Å deep. Its CH₃ are crowded, so taking one off can also release strain."], "reacting_bonds": {"mechanism_searched": "The reacting Si atom gains F, and the O atom from which it parts gains H.", "site_and_mechanism": "directly", "bonds_to_form": ["Si72–F114", "O70–H115"], "bonds_to_break": ["F114–H115", "Si72–O70"]}, "outcome": "One saddle was found on the path.", "values": [{"quantity": "barrier", "definition": "The energy of the saddle less that of the adsorbed complex. The path itself starts 0.32 eV above the latter, and no barrier between those two was calculated.", "eV": {"r²SCAN+rVV10": 1.29, "CCSD(T) on a cluster": 1.53, "HSE06-D3(BJ)": 1.44, "rev-vdW-DF2": 1.27, "RPBE": 1.49, "ωB97M-V on a cluster": 1.43}, "agreement": "The slab's 3 methods with dispersion span 0.17 eV, or 13% of r²SCAN+rVV10's value.", "zero_point_term_to_add_eV": {"r²SCAN+rVV10": -0.04}}, {"quantity": "saddle's energy from the gas", "definition": "The energy of the saddle less that of the reactants apart. It's negative where the saddle lies below the gas's level.", "eV": {"r²SCAN+rVV10": 0.85, "CCSD(T) on a cluster": 1.16, "HSE06-D3(BJ)": 1.04, "rev-vdW-DF2": 0.86, "RPBE": 1.31, "ωB97M-V on a cluster": 1.04}, "agreement": "The slab's 3 methods with dispersion agree on the sign, and span 0.19 eV, or 22% of r²SCAN+rVV10's value. RPBE, without dispersion, has the same sign as r²SCAN+rVV10.", "zero_point_term_to_add_eV": {"r²SCAN+rVV10": 0.02}}, {"quantity": "reverse barrier", "definition": "The energy of the saddle less that of the path's end.", "eV": {"r²SCAN+rVV10": 1.18, "CCSD(T) on a cluster": 1.38, "HSE06-D3(BJ)": 1.28, "rev-vdW-DF2": 1.17, "RPBE": 1.54, "ωB97M-V on a cluster": 1.3}, "agreement": "The slab's 3 methods with dispersion span 0.11 eV, or 9% of r²SCAN+rVV10's value.", "zero_point_term_to_add_eV": {"r²SCAN+rVV10": -0.08}}, {"quantity": "adsorption energy", "definition": "The energy of the adsorbed complex less that of the reactants apart. It's negative where the gas binds, before it reacts. Only places near the reacting sites were searched.", "eV": {"r²SCAN+rVV10": -0.44, "CCSD(T) on a cluster": -0.37, "HSE06-D3(BJ)": -0.4, "rev-vdW-DF2": -0.42, "RPBE": -0.18, "ωB97M-V on a cluster": -0.39}, "agreement": "The slab's 3 methods with dispersion agree on the sign, and span 0.04 eV, or 9% of r²SCAN+rVV10's value. RPBE, without dispersion, has the same sign as r²SCAN+rVV10.", "zero_point_term_to_add_eV": {"r²SCAN+rVV10": 0.06}}, {"quantity": "reaction energy", "definition": "The energy of the path's end less that of the reactants apart. It's negative where the step releases energy. The product is the minimum in which this path ends, and may not be the lowest.", "eV": {"r²SCAN+rVV10": -0.34, "CCSD(T) on a cluster": -0.22, "HSE06-D3(BJ)": -0.24, "rev-vdW-DF2": -0.31, "RPBE": -0.24, "ωB97M-V on a cluster": -0.26}, "agreement": "The slab's 3 methods with dispersion agree on the sign, and span 0.10 eV, or 29% of r²SCAN+rVV10's value. RPBE, without dispersion, has the same sign as r²SCAN+rVV10.", "zero_point_term_to_add_eV": {"r²SCAN+rVV10": 0.1}}, {"quantity": "reaction energy to the lowest product found", "definition": "The same equation's energy, to the lowest product of a separate search over sites and conformers, which a learned potential proposed and DFT relaxed. No path to that product was calculated. This case's series take this value. Its route or site: directly. In it O60 is bonded to H115 and Si46; Si72 is bonded to F114, O70, C110 and C98; F114 is bonded to Si72; H115 is bonded to O60.", "eV": {"r²SCAN+rVV10": -1.26, "HSE06-D3(BJ)": -1.21, "rev-vdW-DF2": -1.27, "RPBE": -1.55}, "agreement": "The slab's 3 methods with dispersion agree on the sign, and span 0.06 eV, or 5% of r²SCAN+rVV10's value. RPBE, without dispersion, has the same sign as r²SCAN+rVV10."}], "rate_constants": {"about": "log₁₀ of rates in s⁻¹ over one saddle at one site, by harmonic transition-state theory. Each takes its method's energies, and r²SCAN+rVV10's quantum vibrations of the atoms that the zero-point terms cover, with those under 50 cm⁻¹ raised to that. The spread is that of the methods with dispersion. It isn't the whole error, since tunnelling, other paths, anharmonic motion and the other atoms' entropy are left out. None is given where a barrier is too low for the theory, or from a molecule that the method binds by under 3kT. They haven't been checked against measurements, and aren't rates of growth or etching.", "tables": [{"of": "From the gas over the saddle. It's for a free site and an ideal gas at 1 Torr, and holds while adsorbed molecules mostly desorb again. None is given where they would mostly fill the site.", "rates": [{"celsius": 25, "log10_per_second": {"r²SCAN+rVV10": -11.7, "CCSD(T) on a cluster": -17.0, "HSE06-D3(BJ)": -14.9, "rev-vdW-DF2": -11.9, "RPBE": -19.5, "ωB97M-V on a cluster": -15.0}, "spread_in_decades": 5.3}, {"celsius": 250, "log10_per_second": {"r²SCAN+rVV10": -5.6, "CCSD(T) on a cluster": -8.6, "HSE06-D3(BJ)": -7.5, "rev-vdW-DF2": -5.7, "RPBE": -10.1, "ωB97M-V on a cluster": -7.5}, "spread_in_decades": 3.0}, {"celsius": 600, "log10_per_second": {"r²SCAN+rVV10": -2.3, "CCSD(T) on a cluster": -4.1, "HSE06-D3(BJ)": -3.4, "rev-vdW-DF2": -2.4, "RPBE": -5.0, "ωB97M-V on a cluster": -3.5}, "spread_in_decades": 1.8}]}, {"of": "From the adsorbed complex over the saddle. The molecule can desorb instead, so this doesn't rank gases by how readily they react.", "rates": [{"celsius": 25, "log10_per_second": {"r²SCAN+rVV10": -9.2, "CCSD(T) on a cluster": -13.2, "HSE06-D3(BJ)": -11.8, "rev-vdW-DF2": -9.0, "RPBE": -12.6, "ωB97M-V on a cluster": -11.6}, "spread_in_decades": 4.2}, {"celsius": 250, "log10_per_second": {"r²SCAN+rVV10": -0.3, "CCSD(T) on a cluster": -2.6, "HSE06-D3(BJ)": -1.8, "rev-vdW-DF2": -0.2, "RPBE": null, "ωB97M-V on a cluster": -1.7}, "spread_in_decades": 2.4}, {"celsius": 600, "log10_per_second": {"r²SCAN+rVV10": 4.4, "CCSD(T) on a cluster": 3.0, "HSE06-D3(BJ)": 3.5, "rev-vdW-DF2": 4.5, "RPBE": null, "ωB97M-V on a cluster": 3.6}, "spread_in_decades": 1.5}]}, {"of": "Backwards from the path's end over the saddle.", "rates": [{"celsius": 25, "log10_per_second": {"r²SCAN+rVV10": -6.3, "CCSD(T) on a cluster": -9.6, "HSE06-D3(BJ)": -7.9, "rev-vdW-DF2": -6.0, "RPBE": -12.4, "ωB97M-V on a cluster": -8.3}, "spread_in_decades": 3.6}, {"celsius": 250, "log10_per_second": {"r²SCAN+rVV10": 1.7, "CCSD(T) on a cluster": -0.2, "HSE06-D3(BJ)": 0.8, "rev-vdW-DF2": 1.8, "RPBE": -1.8, "ωB97M-V on a cluster": 0.6}, "spread_in_decades": 2.0}, {"celsius": 600, "log10_per_second": {"r²SCAN+rVV10": 5.9, "CCSD(T) on a cluster": 4.8, "HSE06-D3(BJ)": 5.4, "rev-vdW-DF2": 6.0, "RPBE": 3.8, "ωB97M-V on a cluster": 5.3}, "spread_in_decades": 1.2}]}]}, "states": {"about": "All of these are r²SCAN+rVV10's, unless a key names another method. An atom's number is its place in the cell, and a bonded neighbour is any atom within about 1.3 times the sum of the covalent radii, which at a saddle can be a mere contact. Energies count from the surface before the step, with any arriving gas far away. An imaginary wavenumber is from DFT's curvature along a direction that the optimiser's model gave, so its size is roughly a lower limit. Stiff vibrations are the harmonic ones above 1300 cm⁻¹, of the atoms around the reacting bonds alone. A slab's gap and edges are those of the whole thin slab at its k-points, surface states and underside included, so they aren't the material's own. Where a molecule has no bound empty level, its LUMO is a state of its box. The dipole is the whole cell's, and is positive where its positive end is on top. Bader's charges are from VASP's smooth valence density, in basins that critic2 found, and in tests lay up to 0.23 e from those of our DFT code (about 6% of Si's, and 10% of H's). ", "in_order": [{"state": "the surface before the step", "is": "a minimum", "lengths_Å": {"Si72–O70": 1.65}, "bonded_neighbours_Å": {"O70": "Si79 1.62, Si72 1.65", "Si72": "O60 1.64, O70 1.65, C98 1.84, C110 1.85"}, "bader_charges_e": {"O70": -1.63, "Si72": 3.02}, "gap_eV": {"r²SCAN+rVV10": 6.14, "HSE06-D3(BJ)": 6.96}, "band_edges_from_the_vacuum_eV": {"r²SCAN+rVV10": {"highest_filled": -7.25, "lowest_empty": -1.11}, "HSE06-D3(BJ)": {"highest_filled": -7.94, "lowest_empty": -0.98}}, "dipole_e_Å": 0.11, "angles_deg": {"Si72–O70–Si79": 124}}, {"state": "the arriving gas", "is": "a molecule of HF", "lengths_Å": {"F114–H115": 0.92}, "stiff_vibrations_per_cm": [4055], "bonded_neighbours_Å": {"F114": "H115 0.92", "H115": "F114 0.92"}, "bader_charges_e": {"F114": -0.77, "H115": 0.77}, "homo_lumo_gap_eV": {"r²SCAN+rVV10": 9.72, "HSE06-D3(BJ)": 10.73}}, {"state": "the adsorbed complex", "is": "a minimum off the path, the lowest that was found with the gas whole, which may lie at another site", "energy_eV": -0.44, "lengths_Å": {"F114–H115": 0.94, "H115–O80": 1.75, "H115–Si79": 2.84}, "bonded_neighbours_Å": {"Si79": "O70 1.62, O68 1.66, O80 1.67, C90 1.85", "O80": "Si75 1.63, Si79 1.67", "F114": "H115 0.94", "H115": "F114 0.94"}, "bader_charges_e": {"Si79": 3.11, "O80": -1.62, "F114": -0.8, "H115": 0.76, "sum over the atoms from the gas": -0.04}, "gap_eV": {"r²SCAN+rVV10": 6.16, "HSE06-D3(BJ)": 7.01}, "dipole_e_Å": -0.1}, {"state": "the path's start", "is": "a minimum", "energy_eV": -0.12, "lengths_Å": {"Si72–F114": 3.41, "O70–H115": 1.49, "F114–H115": 0.96, "Si72–O70": 1.68}}, {"state": "the saddle", "is": "a saddle", "energy_eV": 0.85, "lengths_Å": {"Si72–F114": 2.02, "O70–H115": 1.1, "F114–H115": 1.26, "Si72–O70": 1.85}, "angles_deg": {"H115–F114–Si72": 74, "O70–Si72–F114": 68, "F114–H115–O70": 133, "Si72–O70–H115": 85}, "imaginary_wavenumber_per_cm": 461, "bonded_neighbours_Å": {"O70": "H115 1.10, Si79 1.66, Si72 1.85", "Si72": "O60 1.65, O70 1.85, C110 1.85, C98 1.86, F114 2.02", "F114": "H115 1.26, Si72 2.02", "H115": "O70 1.10, F114 1.26"}, "bader_charges_e": {"O70": -1.57, "Si72": 3.01, "F114": -0.81, "H115": 0.7, "sum over the atoms from the gas": -0.11}, "gap_eV": {"r²SCAN+rVV10": 5.98, "HSE06-D3(BJ)": 6.75}, "dipole_e_Å": 0.24}, {"state": "the path's end", "is": "a minimum", "energy_eV": -0.34, "lengths_Å": {"Si72–F114": 1.63, "O70–H115": 0.97, "F114–H115": 1.85, "Si72–O70": 3.37}, "bonded_neighbours_Å": {"O70": "H115 0.97, Si79 1.61", "Si72": "O60 1.63, F114 1.63, C98 1.84, C110 1.84", "F114": "Si72 1.63", "H115": "O70 0.97"}, "bader_charges_e": {"O70": -1.47, "Si72": 3.01, "F114": -0.86, "H115": 0.67, "sum over the atoms from the gas": -0.19}, "gap_eV": {"r²SCAN+rVV10": 6.26, "HSE06-D3(BJ)": 7.13}, "dipole_e_Å": -0.04}]}, "structures": {"about": "Positions in Å of the reacting groups and the atoms that hold them, with the vacuum along +z. The minima and saddles are r²SCAN+rVV10's. The slab is periodic in its plane, so two bonded atoms may be printed a cell apart.", "the path's start": "O60 8.15 6.02 13.09; O70 9.84 6.80 15.12; Si72 8.59 5.78 14.64; Si79 11.46 6.49 15.04; C98 9.48 4.18 14.78; C110 7.14 6.17 15.71; F114 9.61 8.97 14.02; H115 9.70 8.16 14.52", "the saddle": "O60 8.11 5.92 13.00; O70 10.01 6.80 15.39; Si72 8.56 5.98 14.59; Si79 11.62 6.45 15.18; C98 9.46 4.36 14.71; C110 7.11 6.10 15.72; F114 8.55 7.98 14.32; H115 9.57 7.73 15.01", "the path's end": "O60 7.92 5.90 12.95; O70 10.85 6.12 16.43; Si72 8.08 5.73 14.56; Si79 12.19 6.28 15.54; C98 9.35 4.42 14.78; C110 6.40 5.67 15.34; F114 8.72 7.12 15.10; H115 10.13 6.73 16.23"}, "run_times": ["search for the lowest product with the learned potential PET-MAD and D3(BJ) (115 atoms): 775 s on 16 vCPUs (AMD EPYC).", "search for the step's paths with the learned potential PET-MAD and D3(BJ) (115 atoms): 2,236 s on 16 vCPUs (AMD EPYC).", "starts for a second search with the learned potential PET-MAD and D3(BJ) (115 atoms): 522 s on 8 vCPUs (AMD EPYC).", "searches for saddles and their ends with a learned potential, and not DFT (115 atoms): 48 s on one shared H100.", "single points on a second search's paths with the learned potential PET-MAD and D3(BJ) (115 atoms): 158 s on 4 vCPUs (AMD EPYC).", "first guesses at the step's saddles with the learned potential PET-MAD and D3(BJ) (115 atoms): 436 s on 16 vCPUs (AMD EPYC).", "relaxations with a learned potential, and not DFT (115 atoms): 49 s on one shared H100.", "checks of the proposed structures with the learned potential PET-MAD and D3(BJ) (115 atoms): 27 s on 8 vCPUs (AMD EPYC).", "single points of a molecule or a capped cluster in HSE06-D3(BJ), ωB97M-V, r²SCAN+rVV10, in a triple-zeta basis, in PySCF, 5 runs (2 to 18 atoms): 10 to 197 s each on 8 vCPUs (AMD EPYC, Intel Xeon).", "CCSD(T) of a molecule or a capped cluster in a triple-zeta basis, with MP2 in a quadruple-zeta one, in PySCF, 2 runs (2 to 16 atoms): 10 to 217 s each on 8 vCPUs (AMD EPYC).", "CCSD(T) of a molecule or a capped cluster in a triple-zeta basis, with MP2 in a quadruple-zeta one, in PySCF, 3 runs (18 atoms): 275 to 393 s each on 16 vCPUs (AMD EPYC)."]}